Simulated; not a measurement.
{"property": "migration barrier of a dopant or an impurity", "host": "Al2O3", "host_structure": "θ-phase", "guest": "Hf", "defect": "interstitial Hf", "charge": 2, "unpaired_electrons": 0, "choice_of_charge": "A rough first look in r²SCAN tried the charges +4, +3 and +2. This one was taken as the lowest of those over part of the gap. It needn't be the stable one at a given Fermi level.", "definition": "The highest point of the lowest path that was found on which the guest can travel without end in at least one direction, counted from the defect's lowest form (a form is a relaxed local minimum), at a fixed charge and spin. As for diffusion in equilibrium, the path needn't pass through that form, though a guest that starts there has to get out of it first. The guest may take a host atom's site while that atom stays beside it (within 3.3 Å for the lowest form, unless the path has a lower one, and about 4.7 Å on the way, or 0.3 Å more in the larger cell). It leaves out the energy to form the defect, and any trapping at others.", "method": "Plane-wave PAW DFT in our DFT code, on the host's r²SCAN lattice, with the supercell fixed and all atoms free. Forms were relaxed from many starts and joined by climbing-image elastic bands, in r²SCAN at 420 eV, in 100 sites with one mean-value k-point. The search then went on from its low forms and hops in 240 sites with the Γ point. In all it took 286 relaxations and 238 bands in r²SCAN. r²SCAN's barrier is from single points on the deciding structures, at 520 eV with one mean-value k-point. HSE06's adds to each of those the change from r²SCAN to HSE06 in the 100-site cell, where both relaxed the forms and the bands. HSE06 had no search of its own. The barrier has no spin polarisation. Single points at 420 eV, with the searches' k-points, then tested the lowest form and the highest saddle against r²SCAN's triplet and, if that lay under 2.5 eV above, against a start with opposite spins. Warnings about magnetism can come from those. A charged cell has a uniform background, and no correction, which would nearly cancel in a barrier. There is no zero-point, thermal, spin–orbit or added dispersion term.", "known_errors": "Against measured barriers of interstitials, r²SCAN missed 13 in covalent semiconductors, mostly silicon, by 0.11 eV on average (at worst 0.75 too low); 5 of H, Li and He in TiO₂, SnO₂ and In₂O₃ by 0.42 eV on average (at worst 1.15 too low); and 10 loosely measured ones, most in nitrides, by 0.43 eV on average (at worst 1.15 too low). HSE06 did about as well. None was of a halogen or in HfO₂, ZrO₂ or Al₂O₃, and a measured barrier can include trapping or be along a harder direction. The search can miss a lower form or path. A second one, with other random starts and twice the effort, moved 3 of 97 barriers by over 0.1 eV. VASP, on the same structures, came within 0.02 eV of 18 r²SCAN barriers of closed-shell defects in hosts with a gap, on average, and 0.11 at worst.", "doubts": ["Some of these results are doubtful; see the notes after them."], "migration_barrier_eV": {"r2SCAN": 2.64, "HSE06": 2.7}, "r2SCAN_barrier_is_for_travel": "along [0 1 0]", "directions": {"about": "These are r²SCAN's as relaxed, and those by extent count from form A. Directions and planes are in the conventional cell, and stand for their equivalents, which together may span more dimensions than one path does. All but the lowest had a lighter search, and so are upper bounds.", "r2SCAN_barriers_by_extent_of_travel_eV": {"along [0 1 0]": 2.64, "in all three dimensions": 2.71}, "if_it_never_rests_on_a_host_site": {"r2SCAN_barrier_eV": 1.8, "from_a_form_whose_r2SCAN_energy_is_eV": 0.83, "which_is": "Hf between the sites, with a displaced Al atom 2.5 Å from it. Nearest to the guest are 3 O at 1.95 to 2.06 Å and 3 O at 2.29 to 2.38 Å."}}, "path": {"about": "Structures and energies here are r²SCAN's as relaxed, before the final single points, and energies count from form A. A letter stands for all of a form's copies by symmetry, and a hop may be taken either way. Up to five of the lowest forms are listed, with those on the path. Other atoms than those named may lie well off their sites.", "forms": {"A": {"r2SCAN_energy_eV": 0.0, "is": "Hf on a site of Al, with a displaced Al atom 2.9 Å from it. Nearest to the guest are 6 O at 2.03 to 2.24 Å."}, "B": {"r2SCAN_energy_eV": 0.09, "is": "Hf on a site of Al, with a displaced Al atom 2.8 Å from it. Nearest to the guest are 6 O at 2.01 to 2.19 Å."}, "C": {"r2SCAN_energy_eV": 0.1, "is": "Hf on a site of Al, with a displaced Al atom 2.8 Å from it. Nearest to the guest are 6 O at 2.01 to 2.18 Å."}, "D": {"r2SCAN_energy_eV": 0.29, "is": "Hf on a site of Al, with a displaced Al atom 2.7 Å from it. Nearest to the guest are 6 O at 2.03 to 2.26 Å."}, "E": {"r2SCAN_energy_eV": 0.48, "is": "Hf on a site of Al, with a displaced Al atom 2.6 Å from it. Nearest to the guest are 6 O at 2.03 to 2.25 Å."}, "F": {"r2SCAN_energy_eV": 1.53, "is": "Hf between the sites. Nearest to the guest are 3 O at 1.87 to 2.02 Å and 1 O at 2.27 Å."}, "G": {"r2SCAN_energy_eV": 1.67, "is": "Hf between the sites. Nearest to the guest are 1 O at 1.87 Å and 3 O at 2.09 to 2.19 Å."}, "H": {"r2SCAN_energy_eV": 1.82, "is": "Hf between the sites. Nearest to the guest are 4 O at 1.94 to 2.09 Å."}}, "hops": [{"hop": 1, "between": ["H", "F"], "largest_moves": "O by 0.6 Å, Hf by 0.6 Å and O by 0.5 Å", "r2SCAN_energies_along_it_eV": [1.82, 1.85, 2.34, 1.83, 1.53]}, {"hop": 2, "between": ["G", "H"], "largest_moves": "Al by 1.8 Å", "r2SCAN_energies_along_it_eV": [1.67, 1.81, 2.28, 2.42, 2.15, 1.84]}, {"hop": 3, "between": ["G", "G"], "largest_moves": "Hf by 1.8 Å, Al by 1.4 Å and Al by 1.4 Å", "r2SCAN_energies_along_it_eV": [1.67, 1.93, 2.55, 2.64, 2.52, 1.98, 1.67], "is_the_highest": true}], "a_sequence_of_hops_that_repeats": [1, 2, 3, 2, 1], "at_the_highest_saddle": "Nearest to the guest are 2 O at 1.95 Å and 4 O at 2.36 to 2.38 Å.", "r2SCAN_top_of_the_lowest_path_found_that_passes_through_A_as_relaxed_eV": 2.66, "in_HSE06": "Its value is from another path than this one, which comes close in r²SCAN."}, "r2SCAN_as_relaxed_by_sites_in_the_supercell_eV": {"100": 2.34, "240": 2.64, "100, for the larger cell's form and saddle": 2.33}, "structures": {"about": "The cells are the host's r²SCAN ones. The atoms are those within 4.5 Å of the guest, in Å from it, as r²SCAN relaxed them. The saddle needn't lie beside the lowest form.", "space_group": "C2/m (12)", "conventional_cell_ang": [[11.807, 0.0, 0.0], [0.0, 2.909, 0.0], [-1.365, 0.0, 5.451]], "supercell_ang": [[2.729, 8.728, -10.903], [2.729, -8.728, -10.903], [-13.171, 0.0, 5.451]], "lowest_form": ["Hf 0.00 0.00 0.00", "O 2.00 0.14 0.33", "O -0.75 -1.00 1.63", "O -0.36 1.72 1.11", "O -1.97 0.13 -0.74", "O 0.15 -1.16 -1.84", "O 0.09 1.69 -1.47", "Al 0.80 -2.58 -0.79", "Al -1.00 -2.58 0.84", "Al -1.80 -1.22 -2.18", "Al -0.05 3.13 -0.09", "Al -1.76 1.70 -2.11", "Al 0.04 1.69 2.82", "O 1.05 0.27 3.11", "Al -3.26 0.22 0.55", "Al 2.82 1.69 0.56", "Al 0.12 -1.19 3.11", "Al 3.05 -1.26 0.66", "O 2.37 0.27 -2.40", "Al 1.39 1.70 -2.70", "O 2.16 -2.72 0.32", "Al 1.53 -1.15 -2.93", "O -2.11 -2.72 -0.62", "O -1.49 0.25 -3.24", "O 1.80 3.09 0.25", "O -2.89 0.24 2.26", "O -1.89 3.10 -0.71", "O 2.17 -2.69 -2.27", "O 3.23 -1.24 2.37", "O 1.01 -2.69 3.07", "O 3.17 1.67 2.27", "O -2.67 -2.71 2.07", "O 4.10 -1.24 -0.76", "O -4.24 -1.19 0.25", "O 0.16 -4.17 -1.48", "O -0.44 -4.24 1.23", "O 4.05 1.67 -0.72", "O -1.48 -2.72 -3.19", "O -4.14 1.68 0.25", "Al 2.87 0.24 3.44", "Al -3.53 -2.72 0.48", "Al -3.18 3.12 0.54", "O 0.98 3.14 3.07"], "highest_saddle": ["Hf 0.00 0.00 0.00", "O -1.65 -0.89 0.55", "O 1.65 0.90 -0.54", "O 0.34 0.69 2.23", "O -0.34 -0.69 -2.23", "O 1.19 -1.97 -0.59", "O -1.19 1.97 0.59", "Al -2.00 -0.71 -1.35", "Al 2.00 0.71 1.35", "Al 1.78 -0.77 -1.94", "Al -1.78 0.77 1.94", "Al 1.63 -2.08 1.15", "Al -1.63 2.09 -1.15", "O 0.26 -2.16 2.35", "O -0.26 2.16 -2.35", "O 2.77 -0.80 1.51", "O -2.77 0.81 -1.51", "Al -1.65 -2.29 1.79", "Al 1.65 2.29 -1.79", "O -1.72 -0.71 3.09", "O 1.72 0.71 -3.09", "O -2.65 -2.28 -1.48", "Al 0.16 -0.76 3.72", "Al -0.16 0.76 -3.72", "O 2.65 2.28 1.48", "O 3.48 -0.72 -1.40", "O -3.48 0.73 1.40", "O -1.24 -3.65 0.60", "O 1.24 3.65 -0.60", "Al -1.63 -3.65 -1.11", "Al 1.63 3.65 1.11", "O 1.70 -2.18 -3.11", "O -1.70 2.18 3.11", "O -0.31 -3.58 -2.34", "O 0.31 3.58 2.34", "Al 1.52 -3.63 -1.74", "Al -1.52 3.63 1.74", "Al -0.18 -2.20 -3.73", "Al 0.18 2.20 3.73", "O -3.47 -2.25 1.46", "O 3.47 2.25 -1.46"]}, "notes_on_the_results": {"doubts": ["r²SCAN's barrier changed by +0.30 eV from the smaller supercell to the larger, so it may not be converged in the cell's size."]}, "warnings_in_any_run_including_those_set_aside": {"cutoff_below_recommended": "The cutoff of 420 eV is below the recommended 500 eV.", "changed_orbitals": "An atom's p, d or f electrons moved to other orbitals or atoms between two SCF runs.", "neb_electronic_states": "The barrier may be based on energies from two different electronic states.", "barrier_in_doubt": "The path is highest at an end point, so it has no barrier, to the accuracy of force_tolerance.", "neb_end_point": "The last end point is at least 0.045 eV higher than another geometry on the same side of the energy maximum, so the barrier from this end point is underestimated.", "lost_moment": "An atom or the cell lost its initial magnetic moment."}, "run_times": ["a first look at one charge, with several r²SCAN relaxations side by side, in our DFT code (101 atoms): 269 s on 16 vCPUs (AMD EPYC).", "a stretch of the search, which is many r²SCAN relaxations and elastic bands, in our DFT code, 5 runs (101 to 241 atoms): 2,689 to 6,305 s each on 16 vCPUs (AMD EPYC).", "r²SCAN single point, in our DFT code, 2 runs (101 atoms): 14 to 15 s each on 16 vCPUs (AMD EPYC).", "r²SCAN single point, at the higher cutoff and on the finer mesh, in our DFT code, 7 runs (241 atoms): 30 to 40 s each on 16 vCPUs (AMD EPYC).", "relaxations in r²SCAN and then in HSE06, in our DFT code, 3 runs (101 atoms): 70 to 92 s each on 16 vCPUs (AMD EPYC).", "elastic bands in r²SCAN and then in HSE06, with their ends' relaxations, in our DFT code, 4 runs (101 atoms): 358 to 660 s each on 16 vCPUs (AMD EPYC).", "HSE06 single point, in our DFT code (101 atoms): 45 s on 16 vCPUs (AMD EPYC).", "r²SCAN single points that test a closed shell against spin-polarised states, in our DFT code (241 atoms): 184 s on 16 vCPUs (AMD EPYC).", "r²SCAN and HSE06 single points that test a closed shell against spin-polarised states, in our DFT code, 2 runs (101 atoms): 278 to 286 s each on 16 vCPUs (AMD EPYC)."]}